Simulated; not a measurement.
{"material": "A free film of wurtzite (P6₃mc) AlN with (0001) faces, 3 layers of cations thick, in a 2×2 cell, at its crystal's own lattice, with 3 × (OH⁻ added on the polarisation's positive face and H⁺ added on its negative one) in the cell", "series": ["A free film of wurtzite (P6₃mc) AlN with (0001) faces, 3 layers of cations thick, in a 2×2 cell, at its crystal's own lattice. What changes is what cancels the polarisation's bound charge.", "A free film of wurtzite (P6₃mc) AlN with (0001) faces, in a 2×2 cell, at its crystal's own lattice, with 3 × (OH⁻ added on the polarisation's positive face and H⁺ added on its negative one) in the cell. What changes is the thickness.", "A free film of a compound in the phase wurtzite (P6₃mc) with (0001) faces, 3 layers of cations thick, in a 2×2 cell, at its crystal's own lattice, with 3 × (OH⁻ added on the polarisation's positive face and H⁺ added on its negative one) in the cell. What changes is the compound."], "method": "Plane-wave PAW DFT in VASP 6.6.1, with static nuclei and a 600 eV cutoff, on a neutral periodic film of Al12N12H6O3 with 14 Å of vacuum and a dipole correction. It was cut from the crystal's r²SCAN+rVV10 structure (indexed on a cell of 3.102, 3.102 and 4.970 Å at 90.0°, 90.0° and 120.0°), with a face of 6.203 × 6.203 Å at 60.0°. Energies are on a 3×3 k-mesh. Levels are on a 2×2 one with Γ, which can miss a band's edge, and so are HSE06's energies, as differences from r²SCAN+rVV10's. One-shot HSE06 is HSE06's energy and levels on r²SCAN+rVV10's orbitals, without self-consistency. There is no vibrational energy, substrate or electrode. The learned potential PET-MAD, with an electrostatic term of ours, relaxed 1026 arrangements of a face on 1 cut of the crystal, with the inside held, and then 27 whole films. It also relaxed 3 starts made from the forms that like films take at another thickness or strain, in a smaller cell or in a like compound. With steps from PET-MAD, r²SCAN+rVV10 relaxed 4 structures, and this is the lowest that keeps the phase. The others ended +0.05, +0.09 and +0.15 eV from it. No larger cell was searched, and no other phase unless this film or a like one fell into it. Its cations were cut only as they can be in the face's smallest cell. Every atom was free, with no symmetry. The other functionals' values are single points on that structure and on its crystal's. By our own marks, a film keeps its phase if at most a twentieth of its middle layers' bonds break, as few are new, and as vectors they lie within 0.28 Å of the crystal's on average. A bond that moves by over 1.2 Å counts as broken.", "known_errors": ["We have no measured energy for this sort of ending.", "The crystals' ionisation energies in HSE06, one-shot or self-consistent, against 9 from photoemission on oxides and GaN: 7% off on average (our mark is 10%), and 3 are too large in size; the changes between them are 71% off (mark 50%), and 24 of 27 go the right way. This missed our marks.", "A search with twice the effort, from another seed, found a lower form, by over 0.02 J/m², in 3 of 34 films with an ending or moved ions that keep their phase. The largest gain was 0.09 J/m², or 8% of their mean surface energy.", "The records give the forms so found, but a film with no such start may have missed as much.", "With hydrogen on the faces, the levels depend on which of several nearly tied arrangements is lowest. In 33 of our first 94 watered films with several forms, those within 0.1 eV of each other differed by over 0.5 eV in the vacuum's step, and by up to 1.9 eV, or 30% of an ionisation energy.", "In PBEsol, Quantum ESPRESSO's energies for each area differ from VASP's by 1.1% on average, in 82 of our bare films.", "On average over the 39 of our bare AlN films that had both, one-shot HSE06 differs from self-consistent HSE06 by 0.2% in the energy for each area, +0.12 eV (+1.9%) in the ionisation energy and +0.01 eV (+0.3%) in the gap."], "doubts": ["Some of these results are doubtful; see the notes after them."], "thickness_at_the_crystal's_density_nm": 0.75, "r²SCAN+rVV10_phase": "Of the 32 bonds that its middle has as cut, it has broken 1, and it has made 0 new. As vectors they lie 0.24 Å from the crystal's. The coordination there is 4.0. So it keeps its phase.", "energies": {"about": "The film's energy over that of its crystal and the gases, for the area of its two faces, so it's their mean. The cell takes up 3 H2O, as free molecules at 0 K.", "surface_energy_J_per_m2": {"r²SCAN+rVV10": -0.079, "r²SCAN": -0.179, "PBEsol": -0.136, "LDA": -0.259, "one-shot HSE06": -0.065, "HSE06": -0.07}, "the_compound's_usual_phase": "wurtzite (P6₃mc)", "the_film's_energy_over_that_phase's_crystal_and_the_gases_meV_per_cation": {"r²SCAN+rVV10": -27.3, "r²SCAN": -62.0, "PBEsol": -47.2, "LDA": -89.8, "one-shot HSE06": -22.6, "HSE06": -24.1}, "energy_of_the_change_from_the_bare_film_eV": {"for": "each pair of charges", "r²SCAN+rVV10": -2.954, "r²SCAN": -2.845, "PBEsol": -2.744, "LDA": -2.941, "one-shot HSE06": -2.555, "HSE06": -2.556, "methods_agree_on_the_sign": "yes"}}, "r²SCAN+rVV10_stress": {"about": "The film's stress beyond its crystal's, as the mean of its two faces. It's positive where a face would shrink, and x is along the cell's first axis.", "surface_stress_N_per_m": {"xx": 2.7, "yy": 2.17, "xy": -0.03}}, "r²SCAN+rVV10_polarisation": {"the_crystal's_bound_charge_by_formal_charges": "2.84 e on each face of the cell (136 μC/cm²), positive on the top", "opposite_charge_of_the_moved_ions_e": 3, "cations'_mean_shift_against_the_anions_along_x_y_and_the_normal_A": {"in_the_crystal": [0.0, 0.0, 0.588], "in_the_film's_middle": [0.006, 0.0, 0.612]}, "about_that_shift": "The film's is the crystal's, plus the mean change in each middle cation's offset from the centre of the 5 anions that are its nearest in the unstrained crystal.", "that_shift_in_the_middle_along_the_crystal's_as_percent_of_it": 104}, "levels_eV": {"the_top's_vacuum_over_the_bottom's": {"r²SCAN+rVV10": 0.84, "r²SCAN": 0.85, "PBEsol": 0.83, "LDA": 0.83, "HSE06": 0.85}, "about_the_edges": "Against the vacuum beside each face. The film's own edges are its last filled and first empty levels, wherever in the film they lie. The crystal's edges are those of the bulk, placed by the mean potential at the middle layers' cations, so they leave out surface states and confinement.", "the_film's_own_edges": {"r²SCAN+rVV10": {"top": {"ionisation_energy": 5.14, "electron_affinity": 1.83}, "bottom": {"ionisation_energy": 4.3, "electron_affinity": 0.99}, "gap": 3.3}, "one-shot HSE06": {"top": {"ionisation_energy": 5.73, "electron_affinity": 1.73}, "bottom": {"ionisation_energy": 4.89, "electron_affinity": 0.89}, "gap": 4.0}, "HSE06": {"top": {"ionisation_energy": 5.64, "electron_affinity": 1.72}, "bottom": {"ionisation_energy": 4.8, "electron_affinity": 0.87}, "gap": 3.92}}, "the_crystal's_edges": {"r²SCAN+rVV10": {"top": {"ionisation_energy": 5.48, "electron_affinity": 0.56}, "bottom": {"ionisation_energy": 4.64, "electron_affinity": -0.28}, "gap": 4.91}, "one-shot HSE06": {"top": {"ionisation_energy": 6.04, "electron_affinity": 0.44}, "bottom": {"ionisation_energy": 5.2, "electron_affinity": -0.4}, "gap": 5.6}, "HSE06": {"top": {"ionisation_energy": 5.95, "electron_affinity": 0.31}, "bottom": {"ionisation_energy": 5.1, "electron_affinity": -0.54}, "gap": 5.64}}}, "r²SCAN+rVV10_structure": {"about": "Coordinations are Hoppe's effective ones, with their weighted bond lengths. An anion's charge is Bader's, with its hydrogens'. A face's anions are those down to 1.2 Å under its outer layer of cations.", "space_group_within_0.05_A": "P1", "its_cut_leaves_two_like_faces": false, "the_crystal": {"coordination": 4.0, "bond_A": 1.888, "bader_charge_e": 2.42, "anions": ["8 N on 4 cations at 1.89 Å, -2.42 e"]}, "layers_of_cations_from_the_top": {"coordination": [4.4, 4.0, 3.9], "bond_A": [1.936, 1.878, 1.876], "bader_charge_e": [2.44, 2.42, 2.41]}, "spacings_between_them_A": [2.7, 2.491], "their_changes_from_the_crystal's_percent": [8.6, 0.2], "each_face's_anions_and_any_foreign_ones_inside": {"top": ["2 N on 4 cations at 1.90 Å, -2.37 e", "1 NH on 3 cations at 2.01 Å, -1.57 e", "1 NH2 on 2 cations at 2.02 Å, -0.82 e", "3 O on 3 cations at 1.90 Å, -1.69 e"], "bottom": ["1 N on 3 cations at 1.81 Å, -2.36 e", "3 NH on 3 cations at 1.90 Å, -1.63 e"]}, "cell_A": [[6.203, 0.0, 0.0], [3.102, 5.372, 0.0], [0.0, 0.0, 22.8]], "fractional_positions": {"H": "0.0877 0.7617 0.6938; 0.5432 0.4867 0.6894; 0.9117 0.0564 0.6869; 0.1769 0.1549 0.3065; 0.1862 0.6596 0.3062; 0.6593 0.1762 0.3062", "N": "0.0292 0.9009 0.6636; 0.5204 0.5003 0.6451; 0.1498 0.1805 0.5773; 0.6804 0.1595 0.5604; 0.3320 0.8327 0.4627; 0.3341 0.3289 0.4593; 0.8429 0.3292 0.4585; 0.8443 0.8305 0.4559; 0.6632 0.6669 0.3534; 0.1680 0.1631 0.3513; 0.6665 0.1669 0.3510; 0.1701 0.6641 0.3509", "O": "0.5314 0.9840 0.6468; 0.1492 0.6431 0.5666; 0.6984 0.6653 0.5602", "Al": "0.3321 0.8610 0.6228; 0.3818 0.2986 0.6036; 0.8224 0.8579 0.6004; 0.7983 0.3572 0.5904; 0.1678 0.1643 0.4928; 0.1675 0.6616 0.4882; 0.6749 0.1612 0.4817; 0.6746 0.6676 0.4808; 0.3433 0.8273 0.3786; 0.3320 0.3313 0.3781; 0.8304 0.3439 0.3759; 0.8303 0.8249 0.3739"}}, "notes_on_the_results": {"doubts": ["The bare film leaves this phase, so the energy of the change from it includes that, and is only rough. "]}, "run_times": ["a crystal's r²SCAN+rVV10 relaxation in VASP, with steps from PET-MAD, 4 runs (2 to 4 atoms): 84 to 162 s each on 8 vCPUs (AMD EPYC).", "a search of the faces with the learned potential PET-MAD, 5 runs (6 to 33 atoms): 54 to 420 s each on 16 vCPUs (AMD EPYC, Intel Xeon).", "a film's r²SCAN+rVV10 relaxation in VASP, with steps from PET-MAD, 4 runs (33 atoms): 412 to 1,706 s each on 16 vCPUs (AMD EPYC, Intel Xeon).", "relaxations with the learned potential PET-MAD, 4 runs (6 to 33 atoms): 18 to 29 s each on 8 vCPUs (AMD EPYC, Intel Xeon).", "a film's single points in VASP, in r²SCAN+rVV10, r²SCAN, PBEsol and the LDA, with Bader's charges by critic2 (33 atoms): 456 s on 16 vCPUs (Intel Xeon).", "a film's one-shot HSE06 single point in VASP, after one in r²SCAN+rVV10 (33 atoms): 182 s on 16 vCPUs (AMD EPYC).", "a film's HSE06 single point in VASP, after one in r²SCAN+rVV10 (33 atoms): 491 s on 16 vCPUs (AMD EPYC).", "a crystal's single points in VASP, in r²SCAN+rVV10, r²SCAN, PBEsol and the LDA, with Bader's charges by critic2, 3 runs (4 to 16 atoms): 78 to 229 s each on 8 vCPUs (AMD EPYC).", "a crystal's one-shot HSE06 single point in VASP, after one in r²SCAN+rVV10, 3 runs (4 to 16 atoms): 40 to 93 s each on 8 vCPUs (AMD EPYC).", "a crystal's HSE06 single point in VASP, after one in r²SCAN+rVV10 (16 atoms): 180 s on 32 vCPUs (AMD EPYC).", "a crystal's HSE06 single point in VASP, after one in r²SCAN+rVV10, 2 runs (4 atoms): 76 to 232 s each on 16 vCPUs (AMD EPYC, Intel Xeon).", "a film's r²SCAN+rVV10 relaxation in VASP, with steps from PET-MAD, 4 runs (6 atoms): 191 to 1,910 s each on 8 vCPUs (AMD EPYC, Intel Xeon).", "a film's single points in VASP, in r²SCAN+rVV10, r²SCAN, PBEsol and the LDA, with Bader's charges by critic2 (6 atoms): 206 s on 8 vCPUs (AMD EPYC).", "a film's one-shot HSE06 single point in VASP, after one in r²SCAN+rVV10 (6 atoms): 67 s on 8 vCPUs (Intel Xeon).", "a film's HSE06 single point in VASP, after one in r²SCAN+rVV10 (6 atoms): 153 s on 8 vCPUs (AMD EPYC).", "a crystal's r²SCAN+rVV10 relaxation in VASP, with steps from PET-MAD (8 atoms): 309 s on 16 vCPUs (AMD EPYC).", "a molecule's r²SCAN+rVV10 relaxation in VASP, and its single points in the other functionals (3 atoms): 457 s on 16 vCPUs (AMD EPYC)."]}